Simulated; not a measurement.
{"formula": "Sc6PdAl5", "space_group": "Cmmm", "property": "optical response and colour of a metal", "method": {"name": "r²SCAN", "program": "dft", "known_error": "In our tests on 21 metals, its reflectance near 633 nm missed the measured one by 4 percentage points in the median, but by 19 to 28 in copper, TiN and AuAl₂, and in an earlier test by 38 in VN."}, "notes": ["The spectrum is that of independent particles, without local fields or spin–orbit coupling. The free electrons' damping isn't calculated, but taken as 0.1 eV. The transitions between bands are smeared by 0.1 eV, and their lifetimes, which would smooth peaks and dips, are left out.", "A reflectance is a flat surface's at normal incidence, and the colour is that of its mirror reflection in daylight. They and ε are means over polarisations. The film is free-standing and has that mean ε, and the sunlight is AM1.5G. The sphere is far smaller than the wavelength, and a value for a range is a mean over photon energy.", "The lowest plasmon is taken as the first energy at which ε₁ rises through zero with an ε₂ under 2, or under 5 if that zero is sharp. The strongest peak of energy loss can lie far higher. Over 8 eV ε₁ often grazes zero, so the plasmon can be many eV wide, and another zero could have counted. Its energy hasn't been tested against measurement."], "structure": {"cell": {"a": 4.747, "b": 14.238, "c": 6.791}, "sites": [["Sc", "4k", 0, 0, 0.2466], ["Sc", "8n", 0, 0.3358, 0.2471], ["Pd", "2b", 0.5, 0, 0], ["Al", "2c", 0.5, 0, 0.5], ["Al", "4i", 0, 0.1673, 0], ["Al", "4j", 0, 0.1693, 0.5]], "relaxed_in": "r²SCAN", "starting_structure": "a calculated one from the Alexandria database"}, "values": {"unscreened_plasma_energy_of_free_electrons_eV": 2.66, "least_unscreened_plasma_energy_over_polarisations_eV": 2.08, "polarisation_of_plasmon_and_onset": "along c", "lowest_plasmon_eV": 14.07, "interband_onset_eV": null, "reflectance_percent": {"450 nm": 50, "550 nm": 55, "633 nm": 56, "650 nm": 56}, "permittivity_at_633_nm": {"ε1": -0.31, "ε2": 23}, "interband_ε2": {"0.5 eV": 44, "0.75 eV": 31, "1 eV": 30, "1.25 eV": 27, "1.5 eV": 26, "2 eV": 23, "3 eV": 12, "5 eV": 7.9}, "plasmonic_quality_−ε1/ε2_at_633_nm": 0.01, "colour_CIELAB": {"L*": 79, "a*": 0, "b*": 5, "C*": 5}, "sunlight_absorbed_by_an_opaque_piece_percent": 45, "daylight_through_a_10_nm_film_percent": 23, "width_of_hyperbolic_range_eV": 0.0, "absorption_of_a_small_sphere_in_water_um2_per_um3": {"400 to 700 nm": 16, "700 to 1350 nm": 4.6}, "mean_interband_ε2_from_800_to_2500_nm": 30}, "ground_state": {"method": "r²SCAN", "program": "dft", "energy_above_hull_meV_per_atom": 41, "magnetic_order": "none"}, "notes_on_the_results": {"notes": ["The free electrons' plasma energy is 2.66 eV (2.7 along a, 2.1 along b and 3.1 along c). The plasmon is given for light polarised along c, where the crystal conducts best. That polarisation's ε₁ first rises through zero at 0.69 eV, but with an ε₂ of 30 that is too damped to count as a plasmon. The lowest zero that is sharp, or has little loss, is the plasmon at 14.07 eV.", "For light polarised along c, the ε₂ of the transitions between bands is already over 1 at 0.3 eV, the lowest energy that is looked at, so no onset is given. A clear window, in which it stays under 1 just above the plasmon, is looked for only where the plasmon lies under 5 eV.", "At 633 nm, by axis, ε is −0.21 + 24i along a, −1.4 + 23i along b and 0.68 + 23i along c.", "The absorption of a small sphere of it in water has no strong, clear peak between 0.5 and 5 eV, but rises to 63 μm² per μm³ by 5 eV. The sphere's plasmon needs ε₁ near −3.5 and a small ε₂.", "From 0.3 eV, the lowest energy that is looked at, to 0.68 eV, ε₁ is negative for one polarisation and positive for another, and that is the widest of several such stretches. But to count as hyperbolic it has to be larger in size than ε₂ in both, and no such range is 0.05 eV wide. Within that stretch it comes nearest at 0.48 eV, where ε is −21 + 44i along a, 8.6 + 65i along b and −19 + 45i along c."]}, "run_times": {"this_property": ["r²SCAN single point with independent-particle optics (12 atoms, 270 k-points, 135-point k-mesh for the optics, 153 bands, k·p interpolation between the k-points): 89 s on 4 vCPUs (AMD EPYC)."]}}